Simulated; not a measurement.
{"material": "Rh(111) on YAlO₃(100) (orthorhombic perovskite structure)", "family": "metal films on oxides and halides", "design": {"metal": "Rh(111)", "substrate": "YAlO3(100)"}, "interface": "Rh(111) on YAlO₃(100) (orthorhombic perovskite structure)", "metal_structure": "fcc", "model": "A clean film on a clean face, at 0 K. It is strained to a common cell with at least six of its atoms to a layer, and never to a smaller one or a multiple of that, even where the two lattices match, so it usually meets the face at many different sites. The work of adhesion is the work to part them, or twice the metal's surface energy if that is less. The contact angle follows from it by the Young–Dupré equation.", "method": "r²SCAN+rVV10 with PAW at 450 eV, in the DFT code. The learned potential PET-MAD searched for the face's reconstruction and the film's placing, and DFT relaxed the lowest that it found, with the ceramic's lower half held and the film's outer layers rigid. There is no dipole correction. Each material's crystal and surface energy, and an insulator's band edges, were calculated once beforehand, and aren't among this design's timed runs.", "check_against_measurements": {"summary": "The work of adhesion was compared with published wetting, mostly read at second hand (Harding 1970, Ogino 1973, Li 1992, Gladkikh 2015, and others). Nearly all is of liquid drops, whose works were divided by 0.78, the median ratio of the liquids' measured tensions to the calculated surface energies. On 46 pairs, changes were 0.73 J/m² off, against 0.84 for predicting none, but changes of substrate alone were no better than predicting none, and Fe, Co and Ni on silica came out about 1 J/m² too low. So the least change is supported only for a change of metal. A single contact angle, fitted to all pairs, does better, at 0.60. Pairs that reacted in the laboratory were left out, though some are allowed here, such as Ti on MgO. The angle was not scored, and the height and the barrier are unchecked. Three pairs that were found later, on Y₂O₃ and BaTiO₃, were missed by 0.4 to 0.6 J/m², and leave those figures nearly as they are. Only 16 of the listed crystals were compared, so the rest are unchecked, as are films of Sb, Bi and compounds.", "properties": {"work of adhesion": {"bar": "missed, with an error in a change of 0.73 J/m² where at most 0.45 was allowed, and 73% of signs right where 80% were needed", "least_change_taken_as_resolved": "0.8 J/m²"}}, "failed": {"a work of adhesion's change between two substrates": "an error in a change of 0.68 J/m², against a bar of 0.45 and 0.60 for predicting no change"}}, "work_of_adhesion_J_per_m2": 1.54, "work_to_part_J_per_m2": 1.54, "work_to_part_before_sides_relax_J_per_m2": 1.79, "work_to_part_by_PET_MAD_J_per_m2": 1.13, "given_back_as_sides_relax_J_per_m2": {"film": 0.07, "ceramic": 0.18}, "contact_angle_degrees": 115, "metal_surface_energy_J_per_m2": 2.67, "ceramic_surface_energy_mean_of_both_faces_J_per_m2": 1.93, "first_layer_above_highest_ceramic_atom_angstrom": 2.06, "first_layer_to_nearest_ceramic_atom": {"Rh–O": {"least_angstrom": 2.09, "mean_angstrom": 2.75, "film_atoms": 12, "film_atoms_near_the_least": 4, "near_means_within_angstrom": 0.35}, "Rh–Y": {"least_angstrom": 2.73, "mean_angstrom": 3.5, "film_atoms": 12, "film_atoms_near_the_least": 2, "near_means_within_angstrom": 0.35}, "Rh–Al": {"least_angstrom": 3.18, "mean_angstrom": 3.6, "film_atoms": 12, "film_atoms_near_the_least": 5, "near_means_within_angstrom": 0.35}}, "in_the_top_angstrom_of_a_cell_of_the_bare_face": "4 O, 1 Y and 2 Al", "area_angstrom2": 76.1, "film_principal_strains": [0.0579, -0.0352], "angle_as_laid_between_film_shortest_in_plane_bond_and_face_shortest_repeat_degrees": 0.0, "k_mesh": [5, 2, 1], "electron_barrier_with_HSE06_edges_eV": 3.74, "ceramic_HSE06_gap_on_its_mesh_eV": 7.38, "barrier_range_over_the_middle_atoms_eV": 0.22, "barrier_definition": "The bulk's HSE06 conduction edge, lined up on the electrostatic potential at the slab's middle atoms, less the slab's r²SCAN+rVV10 Fermi level. The range is the span of those atoms' line-ups. That span is between single sites of a thin, relaxed slab, and isn't the mean's error. In 173 test designs the innermost atoms alone moved the mean by at most about 0.25 eV.", "bulk_HSE06_and_r2SCAN_edges_seconds_on_16_CPUs": 37, "crystals": ["YAlO₃ is indexed in Pnma, with a = 5.310 Å, b = 7.362 Å, c = 5.168 Å, as DFT relaxed it. It started from the Materials Project's entry mp-3792, which PET-MAD relaxed first."], "structure_relaxed_by_PET_MAD": {"cell_angstrom": [[0.0, 5.168, 0.0], [-14.724, 0.0, 0.0], [0.0, 0.0, 29.42]], "elements": ["O", "O", "O", "O", "Y", "Y", "O", "O", "Al", "Al", "Al", "Al", "O", "O", "Y", "Y", "O", "O", "O", "O", "O", "O", "O", "O", "Y", "Y", "O", "O", "Al", "Al", "Al", "Al", "O", "O", "Y", "Y", "O", "O", "O", "O", "O", "O", "O", "O", "Y", "Y", "O", "O", "Al", "Al", "Al", "Al", "O", "O", "Y", "Y", "O", "O", "O", "O", "O", "O", "O", "O", "Y", "Y", "O", "O", "Al", "Al", "Al", "Al", "O", "O", "Y", "Y", "O", "O", "O", "O", "Rh", "Rh", "Rh", "Rh", "Rh", "Rh", "Rh", "Rh", "Rh", "Rh", "Rh", "Rh", "Rh", "Rh", "Rh", "Rh", "Rh", "Rh", "Rh", "Rh", "Rh", "Rh", "Rh", "Rh", "Rh", "Rh", "Rh", "Rh", "Rh", "Rh", "Rh", "Rh", "Rh", "Rh", "Rh", "Rh", "Rh", "Rh", "Rh", "Rh", "Rh", "Rh", "Rh", "Rh", "Rh", "Rh", "Rh", "Rh"], "positions_angstrom": [[-7.246, 1.644, 5.5], [-14.608, 1.644, 5.5], [-3.8, 1.644, 5.5], [-11.162, 1.644, 5.5], [-1.842, 2.442, 6.146], [-9.204, 2.442, 6.146], [-5.522, 4.74, 6.19], [-12.885, 4.74, 6.19], [-14.622, 0.127, 6.499], [-7.26, 0.127, 6.499], [-3.785, 0.127, 6.499], [-11.147, 0.127, 6.499], [-1.841, 0.217, 6.425], [-9.203, 0.217, 6.425], [-5.522, 2.555, 6.552], [-12.885, 2.555, 6.552], [-3.39, 3.669, 7.439], [-10.752, 3.669, 7.439], [-0.292, 3.669, 7.439], [-7.655, 3.669, 7.439], [-4.002, 1.036, 8.054], [-11.364, 1.036, 8.054], [-7.042, 1.036, 8.054], [-14.404, 1.036, 8.054], [-1.841, 5.053, 8.748], [-9.203, 5.053, 8.748], [-5.522, 3.032, 8.93], [-12.884, 3.032, 8.93], [-14.692, 2.597, 9.038], [-7.33, 2.597, 9.038], [-3.714, 2.597, 9.038], [-11.076, 2.597, 9.038], [-1.841, 2.172, 9.087], [-9.203, 2.172, 9.087], [-5.522, 0.053, 9.427], [-12.884, 0.053, 9.427], [-0.323, 4.102, 10.169], [-7.685, 4.102, 10.169], [-3.358, 4.102, 10.169], [-10.72, 4.102, 10.169], [-7.053, 1.53, 10.683], [-14.412, 1.524, 10.688], [-3.994, 1.53, 10.683], [-11.358, 1.523, 10.689], [-1.849, 2.634, 11.386], [-9.198, 2.631, 11.386], [-5.523, 4.748, 11.668], [-12.884, 4.736, 11.666], [-0.014, -0.014, 11.772], [-7.378, -0.001, 11.772], [-3.669, 0.002, 11.775], [-11.032, -0.016, 11.772], [-1.84, 0.43, 11.898], [-9.207, 0.428, 11.898], [-5.523, 2.498, 12.072], [-12.885, 2.489, 12.071], [-3.37, 3.623, 12.793], [-10.735, 3.589, 12.778], [-0.312, 3.594, 12.78], [-7.678, 3.623, 12.796], [-4.006, 1.063, 13.413], [-11.355, 1.009, 13.443], [-7.046, 1.058, 13.416], [-14.418, 1.011, 13.442], [-1.832, 5.147, 14.195], [-9.211, 5.143, 14.196], [-5.523, 2.907, 14.362], [-12.886, 2.87, 14.35], [-0.086, 2.622, 14.327], [-7.434, 2.661, 14.347], [-3.612, 2.667, 14.348], [-10.962, 2.617, 14.326], [-1.858, 2.145, 14.524], [-9.19, 2.14, 14.528], [-5.526, 5.142, 14.822], [-12.887, 5.073, 14.886], [-0.231, 4.11, 15.36], [-7.576, 4.2, 15.358], [-3.472, 4.216, 15.345], [-10.82, 4.105, 15.353], [-10.476, 1.023, 17.447], [-10.528, 3.617, 17.351], [-12.922, 2.302, 17.383], [-15.289, 1.034, 17.44], [-12.86, 4.902, 17.605], [-15.308, 3.617, 17.356], [-17.809, 2.222, 17.449], [-20.262, 0.991, 17.459], [-17.886, 4.81, 17.336], [-20.244, 3.526, 17.517], [-7.945, 2.224, 17.45], [-7.972, 4.814, 17.339], [-8.813, 0.947, 19.54], [-8.913, 3.542, 19.547], [-11.311, 2.303, 19.562], [-13.777, 1.012, 19.625], [-11.265, 4.886, 19.635], [-13.814, 3.583, 19.621], [-16.185, 2.303, 19.549], [-18.632, 0.958, 19.564], [-16.265, 4.877, 19.542], [-18.678, 3.541, 19.608], [-21.17, 2.267, 19.626], [-21.14, 4.849, 19.6], [-7.283, 0.986, 21.733], [-7.283, 3.57, 21.733], [-9.737, 2.278, 21.733], [-12.191, 0.986, 21.733], [-9.737, 4.862, 21.733], [-12.191, 3.57, 21.733], [-14.645, 2.278, 21.733], [-17.099, 0.986, 21.733], [-14.645, 4.862, 21.733], [-17.099, 3.57, 21.733], [-19.553, 2.278, 21.733], [-19.553, 4.862, 21.733], [-10.555, 0.986, 23.92], [-10.555, 3.57, 23.92], [-13.009, 2.278, 23.92], [-15.463, 0.986, 23.92], [-13.009, 4.862, 23.92], [-15.463, 3.57, 23.92], [-17.917, 2.278, 23.92], [-20.371, 0.986, 23.92], [-17.917, 4.862, 23.92], [-20.371, 3.57, 23.92], [-8.101, 2.278, 23.92], [-8.101, 4.862, 23.92]]}, "structure_relaxed_by_DFT": {"cell_angstrom": [[0.0, 5.168, 0.0], [-14.724, 0.0, 0.0], [0.0, 0.0, 29.42]], "elements": ["O", "O", "O", "O", "Y", "Y", "O", "O", "Al", "Al", "Al", "Al", "O", "O", "Y", "Y", "O", "O", "O", "O", "O", "O", "O", "O", "Y", "Y", "O", "O", "Al", "Al", "Al", "Al", "O", "O", "Y", "Y", "O", "O", "O", "O", "O", "O", "O", "O", "Y", "Y", "O", "O", "Al", "Al", "Al", "Al", "O", "O", "Y", "Y", "O", "O", "O", "O", "O", "O", "O", "O", "Y", "Y", "O", "O", "Al", "Al", "Al", "Al", "O", "O", "Y", "Y", "O", "O", "O", "O", "Rh", "Rh", "Rh", "Rh", "Rh", "Rh", "Rh", "Rh", "Rh", "Rh", "Rh", "Rh", "Rh", "Rh", "Rh", "Rh", "Rh", "Rh", "Rh", "Rh", "Rh", "Rh", "Rh", "Rh", "Rh", "Rh", "Rh", "Rh", "Rh", "Rh", "Rh", "Rh", "Rh", "Rh", "Rh", "Rh", "Rh", "Rh", "Rh", "Rh", "Rh", "Rh", "Rh", "Rh", "Rh", "Rh", "Rh", "Rh"], "positions_angstrom": [[-7.246, 1.644, 5.5], [-14.608, 1.644, 5.5], [-3.8, 1.644, 5.5], [-11.162, 1.644, 5.5], [-1.842, 2.442, 6.146], [-9.204, 2.442, 6.146], [-5.522, 4.74, 6.19], [-12.885, 4.74, 6.19], [-14.622, 0.127, 6.499], [-7.26, 0.127, 6.499], [-3.785, 0.127, 6.499], [-11.147, 0.127, 6.499], [-1.841, 0.217, 6.425], [-9.203, 0.217, 6.425], [-5.522, 2.555, 6.552], [-12.885, 2.555, 6.552], [-3.39, 3.669, 7.439], [-10.752, 3.669, 7.439], [-0.292, 3.669, 7.439], [-7.655, 3.669, 7.439], [-4.002, 1.036, 8.054], [-11.364, 1.036, 8.054], [-7.042, 1.036, 8.054], [-14.404, 1.036, 8.054], [-1.841, 5.053, 8.748], [-9.203, 5.053, 8.748], [-5.522, 3.032, 8.93], [-12.884, 3.032, 8.93], [-14.692, 2.597, 9.038], [-7.33, 2.597, 9.038], [-3.714, 2.597, 9.038], [-11.076, 2.597, 9.038], [-1.841, 2.172, 9.087], [-9.203, 2.172, 9.087], [-5.522, 0.053, 9.427], [-12.884, 0.053, 9.427], [-0.323, 4.102, 10.169], [-7.685, 4.102, 10.169], [-3.358, 4.102, 10.169], [-10.72, 4.102, 10.169], [-7.052, 1.531, 10.67], [-14.412, 1.524, 10.675], [-3.992, 1.531, 10.67], [-11.357, 1.524, 10.674], [-1.846, 2.634, 11.387], [-9.199, 2.634, 11.386], [-5.523, 4.752, 11.66], [-12.885, 4.744, 11.666], [-0.015, -0.008, 11.766], [-7.375, 0.008, 11.765], [-3.67, 0.008, 11.767], [-11.03, -0.009, 11.765], [-1.84, 0.433, 11.877], [-9.205, 0.432, 11.875], [-5.521, 2.504, 12.056], [-12.886, 2.492, 12.059], [-3.369, 3.633, 12.774], [-10.738, 3.598, 12.762], [-0.307, 3.6, 12.765], [-7.678, 3.634, 12.776], [-4.007, 1.064, 13.388], [-11.349, 1.011, 13.414], [-7.038, 1.062, 13.389], [-14.421, 1.013, 13.418], [-1.838, 5.145, 14.183], [-9.204, 5.141, 14.18], [-5.524, 2.918, 14.332], [-12.884, 2.856, 14.332], [-0.091, 2.621, 14.304], [-7.434, 2.669, 14.31], [-3.613, 2.671, 14.312], [-10.953, 2.618, 14.297], [-1.862, 2.148, 14.486], [-9.184, 2.143, 14.482], [-5.523, 5.144, 14.792], [-12.883, 5.06, 14.811], [-0.226, 4.101, 15.335], [-7.567, 4.194, 15.338], [-3.478, 4.204, 15.328], [-10.816, 4.097, 15.328], [-10.474, 1.027, 17.42], [-10.509, 3.612, 17.333], [-12.902, 2.286, 17.41], [-15.31, 1.04, 17.412], [-12.875, 4.887, 17.531], [-15.281, 3.625, 17.341], [-17.806, 2.22, 17.414], [-20.244, 0.979, 17.437], [-17.868, 4.805, 17.314], [-20.252, 3.519, 17.47], [-7.975, 2.219, 17.412], [-7.952, 4.802, 17.32], [-8.827, 0.954, 19.519], [-8.881, 3.548, 19.513], [-11.292, 2.282, 19.55], [-13.778, 1.0, 19.591], [-11.276, 4.867, 19.587], [-13.788, 3.574, 19.586], [-16.197, 2.296, 19.53], [-18.626, 0.966, 19.541], [-16.235, 4.872, 19.512], [-18.668, 3.547, 19.569], [-21.163, 2.262, 19.595], [-21.126, 4.841, 19.569], [-7.284, 0.982, 21.691], [-7.284, 3.566, 21.691], [-9.738, 2.274, 21.691], [-12.192, 0.982, 21.691], [-9.738, 4.858, 21.691], [-12.192, 3.566, 21.691], [-14.646, 2.274, 21.691], [-17.1, 0.982, 21.691], [-14.646, 4.858, 21.691], [-17.1, 3.566, 21.691], [-19.554, 2.274, 21.691], [-19.554, 4.858, 21.691], [-10.556, 0.982, 23.878], [-10.556, 3.566, 23.878], [-13.01, 2.274, 23.878], [-15.464, 0.982, 23.878], [-13.01, 4.858, 23.878], [-15.464, 3.566, 23.878], [-17.918, 2.274, 23.878], [-20.372, 0.982, 23.878], [-17.918, 4.858, 23.878], [-20.372, 3.566, 23.878], [-8.102, 2.274, 23.878], [-8.102, 4.858, 23.878]]}, "run_times": ["search of a film's placings with PET-MAD (128 atoms): 84 s on 16 vCPUs (AMD EPYC).", "r²SCAN+rVV10 relaxation of a slab, 5 runs (48 to 128 atoms): 30 to 318 s each on 16 vCPUs (AMD EPYC, Intel Xeon).", "r²SCAN+rVV10 levels of a slab (128 atoms): 113 s on 16 vCPUs (AMD EPYC)."]}